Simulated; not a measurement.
{"formula": "MgGa2SnN4", "space_group": "I-42m", "property": "a calculation that gave no result", "of": {"calculation": "a search for hops in a learned potential", "settings": {"ion": "N", "by": "interstitial"}}, "method": {"name": "a search for hops in a learned potential, for the crystal as relaxed in r²SCAN", "program": "UPET 0.3.1, and the DFT code"}, "notes": ["The remaining notes are on the crystal's structure and ground state.", "The gap in r²SCAN is typically 20 to 30% too narrow, by our tests."], "structure": {"cell": {"a": 4.642, "c": 9.333}, "sites": [["Mg", "2a", 0, 0, 0], ["Ga", "4d", 0, 0.5, 0.25], ["Sn", "2b", 0, 0, 0.5], ["N", "8i", 0.2499, 0.2499, 0.1336]], "relaxed_in": "r²SCAN", "starting_structure": "a calculated one from the Alexandria database"}, "ground_state": {"method": "r²SCAN", "program": "dft", "energy_above_hull_meV_per_atom": 44, "magnetic_order": "none"}, "notes_on_the_results": {"notes": ["No barrier is given for interstitial N, since the learned potential PET-MAD lets the extra N bond to another, as a neutral atom would and an ion wouldn't, so it may have missed the ion's own hops. So DFT had no sound path to calculate. The search ran in the learned potential PET-MAD, in a supercell of 64 atoms that repeats every 9.3 Å, with the crystal's lattice held. The interstitial and its saddles were then relaxed again in a cell of 320 atoms (17.4 Å), whose energies are given. The potential has no notion of charge. The interstitial can rest in several forms. Form A is at (0.08, 0.29, 0.13), with 1 Ga at 1.88 Å, 1 Mg at 2.05 Å and 1 N at 1.27 Å. Form B, which is 0.14 eV higher, is at (0.24, 0.24, 0.56), with 1 Mg at 2.02 Å, 1 Sn at 2.07 Å and 1 N at 1.24 Å. Energies are counted from the interstitial's lowest form. The interstitial's lowest hops are one from form A to form A, in which 2 atoms move together, by 0.80 and 0.80 Å, with its saddle at 0.11 eV; one from form A to form B, of 0.80 Å, at 0.40 eV; one from form A to form A, in which 2 atoms move together, by 3.80 and 0.80 Å, at 1.58 eV; one from form A to form B, in which 2 atoms move together, by 3.64 and 0.80 Å, at 1.58 eV; one from form A to form B, of 2.69 Å, at 1.59 eV. Of 40 candidate hops, 26 were followed to a saddle. The search dropped 3 of the 40 beforehand, for lying over about 5 eV halfway or for sliding to another resting place. As the potential relaxes them, without DFT, the hops that it followed to a saddle cross the crystal in the ab plane at 1.58 eV. That figure doesn't count as a value. Every barrier, place, length and energy here, but the perfect crystal's, comes from structures that the learned potential relaxed and DFT didn't. In the supercell the potential has 1.60 eV for the saddle that limits its own easiest path, and on the same structures, with no atom moved, a second potential, PET-OMat, has 1.65 eV."]}, "run_times": {"this_calculation": ["The learned potential PET-MAD, relaxations and nudged elastic bands for an interstitial's hops, then single points of the smaller cell in PET-OMat (65 atoms, at least 26 paths, minima and saddles relaxed again with 321 atoms): 4.0 h on 16 vCPUs (AMD EPYC)."]}}